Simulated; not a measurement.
{"series": "A molecule breaks one of a surface atom's bonds (the proton's relay: none; the surface: Si(100)-(2×1), with one H on each dimer atom; the site: 1; the bond: to *Si (a back bond); the atom's end groups: H; the atom's bonds to the solid: 3; the dopant: P)", "what_changes": "the etchant", "about": "These values are gathered from the members' own records, and the series may have further members that aren't given here. A pair of members is compared in the methods that have both. The methods disagree on it if two put it in opposite orders, each by more than any stated margin, and it's otherwise too close to tell if one is within that margin. Signs are counted likewise. A percentage is null where the mean size is within the margin. Agreement between methods doesn't show that they're right.", "quantities": [{"quantity": "the reaction energy, in eV"}, {"quantity": "the adsorption energy, in eV", "methods_and_checks": ["Plane-wave PAW DFT on slabs in VASP 6.6.1, with no zero-point terms. A learned potential proposed the structures, r²SCAN+rVV10 converged them, and any other method is a single point on those. Where 17 saddles from the same search were set against experiments, mostly for small molecules on silicon and metals, r²SCAN+rVV10's energy from the gas was off by 0.38 eV on average (70% of their mean size), and too low in 16. Against seven measured activation energies of eliminations from silanes, halodisilanes and germanes in the gas, r²SCAN+rVV10 with zero-point terms was off by 0.18 eV on average (8%), and missed our mark on the changes between like reactions (0.28 eV off, or about 100% of their mean size). On those molecules ωB97M-V (7%) and CCSD(T) (5%) met our marks. The highest step of one atom's removal didn't predict the measured activation energies of eight whole etches of Si and SiO₂, and missed our mark. Three of those, all by halogens or their atoms, had a stage for which no path to a stable product was found, and the other five were off by 0.8 eV on average (about 80%). These checks, and any counts of repeated searches, are from calculations in our DFT code, another code. The quickest 26 of 28 steps that were searched afresh in both codes had the same sort of outcome, though in one a search found only a part of the path. Their r²SCAN+rVV10 barriers and other energies differed by a mean 0.018 eV (under 2%), and by at most 0.05 eV but for two reaction energies (0.13 and 0.28 eV), whose searches probably found different products. The other 2 weren't compared. RPBE has no dispersion term, so can put a state that dispersion binds, as it does a large adsorbed molecule, far too high. The methods' agreement is therefore also counted without it."], "members": [{"member": "HCl", "note": "Its own record lists a doubt.", "r²SCAN+rVV10": -0.2, "HSE06-D3(BJ)": -0.24, "rev-vdW-DF2": -0.2, "RPBE": 0.15}, {"member": "H₂O₂", "note": "Its own record lists a doubt. A search for the etchant's first reaction there has a record of its own.", "r²SCAN+rVV10": -0.33, "HSE06-D3(BJ)": -0.28, "rev-vdW-DF2": -0.3, "RPBE": 0.16}], "agreement": {"margin": 0.03, "all methods but RPBE": {"on_each_member's_sign": {"agree": 2, "disagree": 0}, "on_each_pair's_order": {"agree": 1, "disagree": 0}}, "all methods": {"on_each_member's_sign": {"agree": 0, "disagree": 2}, "on_each_pair's_order": {"agree": 0, "disagree": 0, "too_close_to_tell": 1}}, "HSE06-D3(BJ) against r²SCAN+rVV10": {"on_each_member's_sign": {"agree": 2, "disagree": 0}, "on_each_pair's_order": {"agree": 1, "disagree": 0}, "mean_difference": 0.005, "mean_absolute_difference_as_percent_of_the_mean_size": 17.0, "mean_absolute_difference_in_changes_between_members_as_percent_of_their_mean_size": 69.2}, "rev-vdW-DF2 against r²SCAN+rVV10": {"on_each_member's_sign": {"agree": 2, "disagree": 0}, "on_each_pair's_order": {"agree": 1, "disagree": 0}, "mean_difference": 0.015, "mean_absolute_difference_as_percent_of_the_mean_size": 5.7, "mean_absolute_difference_in_changes_between_members_as_percent_of_their_mean_size": 23.1}, "RPBE against r²SCAN+rVV10": {"on_each_member's_sign": {"agree": 0, "disagree": 2}, "on_each_pair's_order": {"agree": 0, "disagree": 0, "too_close_to_tell": 1}, "mean_difference": 0.42, "mean_absolute_difference_as_percent_of_the_mean_size": 158.5, "mean_absolute_difference_in_changes_between_members_as_percent_of_their_mean_size": 107.7}}}]}